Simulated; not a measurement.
{"material": "amorphous Al₀.₇Ta₀.₃O₁.₈ on GaN", "family": "amorphous insulators on GaN and silicon carbide", "design": {"channel": "GaN", "host": "Al", "guest": "Ta", "share": 0.3, "nitrogen": 0}, "what": "band alignment of amorphous Al₀.₇Ta₀.₃O₁.₈ on GaN(0001)", "method": "The line-up is the mean of 10 stacks in r²SCAN, and the insulator's edges are the median of 6 vibrating cells in dielectric-dependent PBE0. All were quenched with the learned potential PET-MAD. The channel's edges are HSE06's, with spin–orbit coupling. The code is our DFT code, but for the channel's lattice and spin–orbit shift and the permittivity, which are VASP's. The interfaces are abrupt, with no interlayer. A stack has a gap if r²SCAN gives it over 0.3 eV at its one k-point. The others are averaged in, and the barriers are unsound if they are the majority. VASP is version 6.6.1, in our patched build r9 for the channel, and our patched build r10 for the permittivity. Stacks and cells of the glass are tested by their structures, with limits of our own, and those that fail are left out of the means. A stack fails if no chain of bonds leads through its insulator, if it holds a molecule of N₂, or if it partly crystallised. A cell of the glass fails for either of the last two reasons, and also counts as partly crystallised if neighbouring cations' bond-order vectors q₆ overlap by over 0.5 on average. One with a bond between two anions is also run in r²SCAN on 2×2×2 k-points, and fails unless it has a gap of at least 0.5 eV there. Any that fail several tests are counted under only one. The method's own check against measurements was made without these tests. In 6 of the 6 cells of the glass that count, the conduction edge passes over a different number of empty levels in the snapshot than at rest, so its shift with the vibrations is partly a change of level. PET-MAD gives forces in two ways, as the gradient of its energy and by a quicker direct prediction, which needn't agree with it. The glass alone was quenched with the gradient. The stacks, and the glasses in the method's own check against measurements, were quenched with the direct forces. On average, the middles of the stacks' films are 86% as dense as the glass. The optical permittivity is from r²SCAN in VASP.", "check_against_measurements": {"summary": "Barriers for holes were compared with 18 photoemission values from three groups, mostly of simple oxides on GaN. A change of insulator within one group's values was 0.63 eV off, against 1.03 eV for predicting no change, but among the metal oxides alone it was hardly better than predicting no change. Barriers for electrons failed the same check (1.6 eV off, no better than no change), and oxynitrides, the interface's own dipole and the other properties are unchecked.", "properties": {"barrier for holes": {"bar": "missed, with an error in a change of 0.63 eV, where 0.5 was allowed and predicting no change gives 1.03", "least_change_taken_as_resolved": "0.65 eV"}}, "failed": {"barrier for electrons": "an error in a change of 1.63 eV, against a bar of 0.50 and 1.60 for predicting no change"}}, "known_limit": "Against 12 measured cases on GaN and SiC, ten of this method's conduction edges were within about 0.8 eV, as often high as low. MgO's was about 3 eV too low, and that of an oxide of Al and Ti 1.5 eV too high. So a change in the barrier for electrons between insulators was no better than predicting none.", "caveats": ["By our own rule, a cell is partly crystallised if its cations' strongest Bragg peak is over half a perfect crystal's. Glassy ones have 0.15 to 0.4 of it, and some lie between.", "The hybrid's gaps of these glasses can miss those of real films by about 2 eV either way. Silica's is 9.9 eV against a measured 8.9 (Afanas'ev and Stesmans, 2000), and MgO's barriers on GaN are 2.3 eV for holes and 0.1 for electrons, against a measured 1.2 and 2.8 (Supardan and colleagues, 2019)."], "against_photoemission": "This very pair wasn't compared. In the check's Al₂O₃ on GaN, the insulator's conduction edge over the channel's valence edge is 0.13 eV above the median of 3 series of measurements (whose values span 0.8 eV), and the barrier for holes is within 0.1 eV of the median of 2 series of measurements (whose values span 0.8 eV). This design may miss by another amount.", "percent_of_stacks_with_a_gap": 100.0, "channel_gap_ev": 3.154, "values": {"electron_barrier_ev": 2.369, "hole_barrier_ev": 1.291, "insulator_gap_ev": 6.814, "density_g_cm3": 4.653, "optical_permittivity": 3.093}, "standard_errors_of_sampling": {"electron_barrier_ev": 0.108, "hole_barrier_ev": 0.148, "insulator_gap_ev": 0.127, "density_g_cm3": 0.071, "optical_permittivity": 0.038}, "tests_of_the_structures": {"stacks": {"calculated": 10, "passed": 10}, "cells_of_the_glass": {"calculated": 6, "passed": 6}}, "definitions": "The barrier for holes is the channel's valence edge less the insulator's, and that for electrons is the insulator's conduction edge less the channel's. By our own rule, the glass's valence edge passes over one filled level for every 20 anions, which in oxides usually puts it 0.2 to 0.7 eV under the highest, and with nitrogen can put it further. Its conduction edge passes over up to as many empty levels that are spread over fewer than ten atoms.", "run_times": ["r²SCAN and HSE06 on the channel's crystal in our DFT code (4 atoms): 11 s on 16 vCPUs (Intel Xeon).", "melt and quench of the insulator on the channel with PET-MAD, 10 runs (289 atoms): 720 to 1,688 s each on 16 vCPUs (AMD EPYC, Intel Xeon).", "r²SCAN relaxation of the stack in our DFT code, 10 runs (379 atoms): 298 to 665 s each on 16 vCPUs (AMD EPYC, Intel Xeon).", "melt, quench and vibrations of the glass with PET-MAD, on its energy's gradient, 6 runs (112 atoms): 3,404 to 3,529 s each on 4 vCPUs (AMD EPYC).", "r²SCAN relaxation of the glass in our DFT code, 6 runs (112 atoms): 133 to 341 s each on 16 vCPUs (AMD EPYC, Intel Xeon).", "levels of the glass in our DFT code, once with HSE06 and twice with dielectric-dependent PBE0, 6 runs (112 atoms): 190 to 817 s each on 16 vCPUs (AMD EPYC, Intel Xeon)."]}